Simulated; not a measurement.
{"step": "Hf(N(CH3)2)(NH)* → Hf(N(CH3)2)N* + H*", "face": "HfN(100)", "about": "Part of a network of reactions for the thermal atomic layer deposition of HfN on itself. The slab was cut from the crystal at rev-vdW-DF2's lattice (a = 4.529 Å), and is 6.9 Å thick, with its lowest 50% of atoms held and Hf and N outermost. In rev-vdW-DF2 it had the lowest surface energy of 6 endings with the film's own formula, of 6 low-index faces that aren't polar, each in its smallest cell. In rev-vdW-DF2's tests of this slab with Cl, CO and an adatom, a finer k-mesh than the energies' moved an energy of adsorption by up to 0.02 eV (1.1%), a wider cell (where the site was the same) by 0.01 eV (0.6%), and more held layers by 0.07 eV (3.0%), where the percentages are of those energies' mean size. Its low work function can bring the program's warning of density in the vacuum, but 7.5 Å more vacuum moved the energies of NH₃, NH₂ and Br by at most 0.001 eV (0.1% of their binding). Vibrations are taken on a rigid slab, so by the reduced mass the stretch of a bond to one of its N, other than H's, can be a quarter or more too low.", "method": "Plane-wave PAW DFT in our DFT code. rev-vdW-DF2 made the structures and vibrations, from starts that learned potentials proposed, and r²SCAN+rVV10, optB88-vdW and RPBE are single points on those structures. optB88-vdW is close kin to rev-vdW-DF2, so their agreement shows little, and RPBE has no dispersion, so it binds large fragments too weakly. A star marks what is adsorbed. Each fragment is alone in its cell on a clean face, where a film that grows is crowded and rough. Energies are electronic, with no zero-point energy unless they say so. The slab is Hf40N40, with its lowest 40 atoms held, in a cell of 1.03 nm² by 25 Å, with a dipole correction. Its k-mesh is 2×2 shifted for structures and 3×3 for energies, which are extrapolated from a Gaussian smearing of 0.2 eV. Each energy had a search for lower electronic states. rev-vdW-DF2's also tested for a magnet, and the other methods have spin only where it found one. Wavenumbers are with the slab held still, so by the reduced mass the stretch of a bond to one of its atoms is too low, by up to about half where that atom is much the lighter. Reactants and products are each at their lowest found, and apart, from runs that aren't among those timed here. Atoms count as bonded within 1.22 times the sum of their covalent radii plus 0.1 Å, and hollows of different stacking aren't told apart.", "search": "The learned potential PET-MAD began 18 scans and 40 guesses with the bonds half made, and refined the lowest, which it also tried at 24 other places. Another learned potential climbed from 32 copies of the lowest tops. DFT tried 1 of the lowest paths, and a lower one may exist. Moves between sites and conformers are taken to be faster than the step. One calculator jumped between all these structures, which is the likely cause of any warning on its trajectory's energy.", "known_errors": ["Against 15 barriers of small molecules on Ru, Rh, Ir and NiAl, derived from measurements (three are those of functionals that match molecular beams, one of them RPBE), the mean absolute error was 0.41 eV (46% of the mean size) in rev-vdW-DF2, 0.50 (55%) in r²SCAN+rVV10, 0.35 (39%) in optB88-vdW and 0.16 (18%) in RPBE. On average rev-vdW-DF2 put the 7 from the gas 0.56 eV (77%) too low, the 5 splittings on the surface 0.29 eV (31%) too low and the 3 recombinations 0.28 eV (22%) too high. In rev-vdW-DF2, 29 differences between them of over 0.2 eV (0.87 on average) were 58% off, and 86% had the right sign. So rev-vdW-DF2 missed our pass mark (0.2 eV and 25%, with differences under 50% off and 85% right in sign). RPBE met it. Trends between faces are barely tested. No measured case had a halogen, a precursor or a large ligand, or was on Mo or a silicide.", "In all 26 whole reactions that were checked against tabulated enthalpies (of metal halides, carbonyls and RuO₄), all four methods put the way from the gaseous precursor to the film too far uphill, by a mean 1.6 to 1.9 eV a molecule (47% to 57% of the mean size). Their spread doesn't show this error, and how it's shared among the steps is unknown.", "A random 162 steps were searched again on PET-MAD alone, about three times as hard and from another seed. In rev-vdW-DF2 its top was over 0.1 eV lower (about 14% of a typical barrier) in 24, and that much higher in 11. Only 10 of the lower ones were converged saddles that lead to the products, and those were at most 0.5 eV lower.", "As a test of the program alone, VASP made r²SCAN+rVV10 single points on the same structures for 1099 steps of smaller fragments without spin. Its barriers differed from our DFT code's by a mean 0.004 eV (0.6% of their mean size), and by at most 0.03."], "outcome": "The top is a saddle that was converged on DFT's forces, with a negative curvature along its mode. DFT relaxations from its two sides gave the structures before and after it. Those could stop at 0.05 eV/Å, so either may be a shelf and no true minimum.", "top_above_the_reactants_eV": {"rev-vdW-DF2": 1.2, "r²SCAN+rVV10": 1.21, "optB88-vdW": 1.22, "RPBE": 1.23, "range": "0.03 eV, 2% of their mean size (0.02 eV without RPBE)"}, "reaction_energy_eV": {"rev-vdW-DF2": 0.49, "r²SCAN+rVV10": 0.32, "optB88-vdW": 0.38, "RPBE": 0.42, "range": "0.17 eV, 42% of their mean size (0.17 eV without RPBE)", "signs": "agree"}, "rates": {"about": "By transition-state theory, at kT/h over the highest in free energy of the top and the two sides, with no tunnelling, diffusion or count of equivalent paths. Where two fragments meet, a constant is per site, and is to be multiplied by both coverages. The adsorbate's atoms vibrate harmonically on a rigid slab, with imaginary modes and those under 50 cm⁻¹ raised to that, which understates the entropy of what is loosely bound.", "°C": [200, 300, 400], "forward": {"rev-vdW-DF2_zero_point_change_to_the_top_eV": -0.13, "rev-vdW-DF2_prefactor_over_the_top_at_300_°C_per_s": "6.6e+12", "log10_rate_constant_per_s": {"rev-vdW-DF2": [1.3, 3.3, 4.8], "r²SCAN+rVV10": [1.3, 3.3, 4.7], "optB88-vdW": [1.1, 3.2, 4.6], "RPBE": [1.0, 3.1, 4.5], "range": [0.3, 0.2, 0.3], "range_without_RPBE": [0.2, 0.1, 0.2]}}, "backward": {"rev-vdW-DF2_zero_point_change_to_the_top_eV": -0.03, "rev-vdW-DF2_prefactor_over_the_top_at_300_°C_per_s": "1.4e+13", "log10_rate_constant_per_s": {"rev-vdW-DF2": [5.8, 7.1, 8.0], "r²SCAN+rVV10": [4.0, 5.6, 6.8], "optB88-vdW": [4.4, 6.0, 7.1], "RPBE": [4.7, 6.2, 7.3], "range": [1.8, 1.5, 1.2], "range_without_RPBE": [1.8, 1.5, 1.2]}}}, "in_rev-vdW-DF2": {"apart": {"Hf(N(CH3)2)(NH)*": "Hf to 4 Hf and 1 N; N to 1 Hf (×2)", "Hf(N(CH3)2)N*": "Hf to 4 Hf and 1 N; N to 1 Hf (×2)", "H*": "H to 1 Hf"}, "along_the_path": {"before": {"eV_against_the_top_on_the_structures_mesh": -1.21, "parting_N11–H12_Å": 1.02, "bonded": "Hf to 4 Hf and 1 N; N to 1 Hf (×2)"}, "top": {"eV_against_the_top_on_the_structures_mesh": 0.0, "parting_N11–H12_Å": 1.5, "bonded": "Hf to 4 Hf and 1 N; N to 1 Hf (×2)"}, "after": {"eV_against_the_top_on_the_structures_mesh": -1.28, "parting_N11–H12_Å": 2.89, "bonded": "Hf to 4 Hf and 1 N; N to 1 Hf (×2); H to 1 Hf"}}, "at_the_top": {"bonds_to_the_slab_Å": {"Hf1–N(s)": [2.1], "Hf1–Hf(s)": [3.06, 3.12, 3.16, 3.17], "N6–Hf(s)": [2.38], "N11–Hf(s)": [2.06]}, "own_bonds_Å": {"Hf1–N6": 2.31, "C2–N6": 1.47, "N6–C7": 1.47, "Hf1–N11": 1.96, "Hf1–H12": 1.91}, "bader_charge_e": -0.8, "bader_charges_e": {"Hf1": 1.49, "C2": 0.3, "N6": -1.23, "C7": 0.31, "N11": -1.34}, "work_function_eV": {"clean": 2.87, "with_it": 3.14}, "d_band_centre_of_the_bonded_atoms_when_clean_eV": 1.44, "largest_move_of_a_slab_atom_Å": 0.33, "wavenumbers_cm-1": "1268i 60 73 96 104 141 164 196 222 234 262 284 350 464 522 686 754 894 1027 1060 1101 1106 1197 1367 1393 1410 1422 1440 1451 1539 2742 2752 2885 2890 2974 2994", "structure_Å": "Hf1 0.00 0.00 2.06; C2 0.25 3.14 2.90; H3 -0.80 3.06 2.59; H4 0.63 4.14 2.57; H5 0.29 3.15 4.01; N6 1.04 2.04 2.35; C7 2.40 2.11 2.90; H8 2.39 2.15 4.01; H9 2.93 3.05 2.57; H10 2.99 1.25 2.58; N11 -0.64 -1.85 2.17; H12 0.83 -1.71 1.95; Hf(s) 2.07 -1.09 -0.05; Hf(s) -1.08 -2.16 0.18; Hf(s) 1.04 2.06 -0.03; Hf(s) -2.12 0.99 -0.07; N(s) -0.02 -0.03 -0.03"}}, "run_times": ["a search for a fragment's poses with the learned potential PET-MAD (92 atoms): 546 s on 16 vCPUs (Intel Xeon).", "a search for a step's saddles with the learned potential PET-MAD (92 atoms): 308 s on 16 vCPUs (Intel Xeon).", "rev-vdW-DF2 search for a saddle and its ends in our DFT code, with the learned potential PET-MAD choosing the steps (92 atoms): 926 s on 16 vCPUs (AMD EPYC).", "rev-vdW-DF2 relaxation of a slab in our DFT code (80 atoms): 41 s on 16 vCPUs (AMD EPYC).", "rev-vdW-DF2 single point on a slab in our DFT code, with a search for lower electronic states, 3 runs (80 to 92 atoms): 50 to 641 s each on 16 vCPUs (AMD EPYC, Intel Xeon).", "r²SCAN+rVV10 single point on a slab in our DFT code, with a search for lower electronic states, 2 runs (80 to 92 atoms): 185 to 270 s each on 16 vCPUs (AMD EPYC).", "optB88-vdW single point on a slab in our DFT code, with a search for lower electronic states, 2 runs (80 to 92 atoms): 68 to 90 s each on 16 vCPUs (AMD EPYC).", "RPBE single point on a slab in our DFT code, with a search for lower electronic states, 2 runs (80 to 92 atoms): 60 to 105 s each on 16 vCPUs (AMD EPYC).", "searches for saddles and their ends with a learned potential, and not DFT (92 atoms): 19 s on one shared H100.", "rev-vdW-DF2 force constants of an adsorbate by finite differences in our DFT code, 2 runs (92 atoms): 2,471 to 3,834 s each on 16 vCPUs (Intel Xeon)."]}